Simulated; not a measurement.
{"formula": "C14H17N3O4", "space_group": "P-1", "property": "relaxed structure and formation energy", "method": {"name": "r²SCAN+rVV10", "program": "dft", "known_error": "On molecular and organic crystals with hydrogen in our tests, none with a Hubbard U, it put 14 formation energies 0.1 eV per atom below their measured enthalpies, and made volumes 5% too small, on average. Its competing phases and elements may have used any of our builds. Put on one zero, their energies agreed within 0.13 meV per atom in nine of ten, but about one magnetic run in fifty ended in another state."}, "notes": ["The hull is built from a list of measured and predicted phases of these elements, in the same method. Most of those were relaxed by a learned potential and then loosely by DFT, which in a few left the potential's cell as it was.", "The formation energy leaves out zero-point energy, which matters with so much hydrogen, and in our tests those of compounds rich in N–H bonds lay 0.06 to 0.19 eV per atom below their measured enthalpies.", "The cohesive energy is relative to free atoms, and not to free molecules.", "An organic compound can lie far above the hull and still keep, since its bonds change only over high barriers.", "The groups are judged by their atoms' distances, and leave out bonds to metals.", "A label such as C1 counts that element's sites, in the structure's order.", "The formation energy is relative to graphite, H₂ molecules, O₂ molecules and N₂ molecules.", "Our list of phases has no other structure of this formula, so none was compared.", "In a crystal of molecules, the gap in r²SCAN+rVV10 was typically 35 to 45% narrower than by G₀W₀ in our tests."], "structure": {"cell": {"a": 7.137, "b": 9.502, "c": 10.129, "alpha": 91.92, "beta": 98.77, "gamma": 107.67}, "sites": [["C", "2i", 0.0578, 0.1831, 0.2236], ["C", "2i", 0.0658, 0.3005, 0.1434], ["C", "2i", 0.0771, 0.9718, 0.8146], ["C", "2i", 0.1731, 0.466, 0.6983], ["C", "2i", 0.1811, 0.2129, 0.3486], ["C", "2i", 0.1931, 0.4403, 0.1921], ["C", "2i", 0.2073, 0.5972, 0.6357], ["C", "2i", 0.2548, 0.4646, 0.8321], ["C", "2i", 0.2741, 0.8716, 0.5234], ["C", "2i", 0.3061, 0.3563, 0.3875], ["C", "2i", 0.3266, 0.7299, 0.7076], ["C", "2i", 0.3774, 0.596, 0.9019], ["C", "2i", 0.4184, 0.7295, 0.8415], ["C", "2i", 0.4426, 0.1341, 0.0914], ["H", "2i", 0.0238, 0.7119, 0.9553], ["H", "2i", 0.081, 0.3626, 0.642], ["H", "2i", 0.1219, 0.8351, 0.2081], ["H", "2i", 0.1115, 0.8339, 0.5133], ["H", "2i", 0.1441, 0.596, 0.5315], ["H", "2i", 0.1785, 0.1254, 0.4145], ["H", "2i", 0.1974, 0.5343, 0.1333], ["H", "2i", 0.2002, 0.9089, 0.995], ["H", "2i", 0.2253, 0.3612, 0.8794], ["H", "2i", 0.3244, 0.7991, 0.2096], ["H", "2i", 0.3235, 0.8077, 0.4522], ["H", "2i", 0.3257, 0.9884, 0.5068], ["H", "2i", 0.4044, 0.3807, 0.4838], ["H", "2i", 0.3478, 0.2013, 0.7278], ["H", "2i", 0.4276, 0.0343, 0.144], ["H", "2i", 0.4463, 0.599, 1.0053], ["H", "2i", 0.4834, 0.6632, 0.3124], ["O", "2i", 0.0726, 0.0736, 0.7417], ["O", "2i", 0.2021, 0.8032, 0.1514], ["O", "2i", 0.3647, 0.8636, 0.6574], ["O", "2i", 0.471, 0.2286, 0.6912], ["N", "2i", 0.2037, 0.9924, 0.9323], ["N", "2i", 0.3129, 0.4693, 0.3114], ["N", "2i", 0.3328, 0.1301, 0.9767]], "relaxed_in": "r²SCAN+rVV10", "before_relaxation": {"source": "a measured one from the Crystallography Open Database", "space_group": "P-1", "cell": {"a": 7.528, "b": 9.693, "c": 10.398, "alpha": 92.31, "beta": 100.34, "gamma": 107.93}, "sites": [["C", "2i", 0.0529, 0.1793, 0.2219], ["C", "2i", 0.061, 0.2944, 0.1461], ["C", "2i", 0.0826, 0.9734, 0.8165], ["C", "2i", 0.1751, 0.4688, 0.7059], ["C", "2i", 0.1767, 0.2081, 0.3434], ["C", "2i", 0.1887, 0.4307, 0.194], ["C", "2i", 0.2093, 0.5941, 0.6434], ["C", "2i", 0.2565, 0.4705, 0.8362], ["C", "2i", 0.2774, 0.8623, 0.5296], ["C", "2i", 0.3006, 0.3477, 0.3822], ["C", "2i", 0.33, 0.7256, 0.7118], ["C", "2i", 0.3791, 0.6002, 0.9035], ["C", "2i", 0.4203, 0.7282, 0.843], ["C", "2i", 0.44, 0.1357, 0.0906], ["H", "2i", 0.0185, 0.7198, 0.9362], ["H", "2i", 0.0955, 0.3811, 0.6594], ["H", "2i", 0.131, 0.831, 0.201], ["H", "2i", 0.1418, 0.8291, 0.5233], ["H", "2i", 0.1519, 0.5909, 0.5558], ["H", "2i", 0.1761, 0.1343, 0.398], ["H", "2i", 0.1911, 0.507, 0.1421], ["H", "2i", 0.2025, 0.9214, 0.9789], ["H", "2i", 0.2292, 0.3856, 0.8779], ["H", "2i", 0.29, 0.797, 0.201], ["H", "2i", 0.3108, 0.8014, 0.4694], ["H", "2i", 0.3173, 0.9611, 0.5081], ["H", "2i", 0.3833, 0.3647, 0.4634], ["H", "2i", 0.384, 0.209, 0.736], ["H", "2i", 0.4274, 0.0504, 0.1312], ["H", "2i", 0.4351, 0.6019, 0.9911], ["H", "2i", 0.496, 0.678, 0.312], ["O", "2i", 0.0802, 0.0714, 0.7457], ["O", "2i", 0.1987, 0.8084, 0.1533], ["O", "2i", 0.37, 0.8553, 0.6603], ["O", "2i", 0.4792, 0.2337, 0.6975], ["N", "2i", 0.205, 0.9935, 0.9329], ["N", "2i", 0.309, 0.4596, 0.3105], ["N", "2i", 0.335, 0.1306, 0.9783]]}}, "values": {"formation_energy_eV_per_atom": -0.244, "energy_above_hull_meV_per_atom": 213, "cohesive_energy_eV_per_atom": 4.81, "band_gap_eV": 2.33, "gap_is_direct": false, "least_direct_gap_eV": 2.38, "density_g_per_cm3": 1.5, "volume_Å3_per_atom": 8.48, "magnetic_order": "none", "covalent_groups_of_non_metals_per_formula_unit": {"C14H13N3O2": 1, "H2O": 2}, "dimensions_of_bonding": 0, "is_polar": false, "nearest_neighbours_Å": {"H–O": 0.97, "H–N": 1.03, "C–H": 1.08, "C–O": 1.24, "C–N": 1.29, "C–C": 1.38}, "neighbours": {"C1 and C13": "3 C at 1.39 to 1.49 Å", "C2, C4, C5, C7, C8 and C12": "1 H at 1.08 to 1.09 Å and 2 C at 1.38 to 1.40 Å (C–C–C 119 to 121°)", "C3": "1 O at 1.24 Å, 1 N at 1.35 Å and 1 C at 1.49 Å", "C6, C10 and C14": "1 H at 1.08 to 1.09 Å, 1 N at 1.29 to 1.34 Å and 1 C at 1.39 to 1.44 Å (N–C–C 122 to 124°)", "C9": "3 H at 1.09 Å and 1 O at 1.43 Å", "C11": "1 O at 1.35 Å and 2 C at 1.39 and 1.41 Å", "H1, H2, H4, H5, H6, H7, H9, H11, H12, H13, H15 and H16": "1 C at 1.08 to 1.09 Å", "H3": "1 O at 0.97 Å, facing 1 O at 1.96 Å (O–H···O 158°)", "H8": "1 N at 1.03 Å, facing 1 O at 1.90 Å (N–H···O 162°)", "H10": "1 O at 0.99 Å, facing 1 O at 1.74 Å (O–H···O 174°)", "H14": "1 O at 0.97 Å, facing 1 O at 2.00 Å (O–H···O 155°)", "H17": "1 O at 0.98 Å, facing 1 N at 1.87 Å (O–H···N 160°)", "O1": "1 C at 1.24 Å", "O2 and O4": "2 H at 0.97 to 0.99 Å (108° apart)", "O3": "2 C at 1.35 and 1.43 Å (119° apart)", "N1": "1 H at 1.03 Å, 1 C at 1.35 Å and 1 N at 1.37 Å (C–N–N 120°)", "N2": "2 C at 1.34 Å (117° apart)", "N3": "1 C at 1.29 Å and 1 N at 1.37 Å (C–N–N 113°)"}, "lowest_mixture_of_other_formulas": [{"formula": "NH3·H2O", "space_group": "Pbca", "share_of_atoms": 0.553, "formation_energy_eV_per_atom": -0.675}, {"formula": "C", "share_of_atoms": 0.368}, {"formula": "H2O", "space_group": "R-3", "share_of_atoms": 0.079, "formation_energy_eV_per_atom": -1.067, "structure_is_from": "the Materials Project"}], "energy_above_that_mixture_meV_per_atom": 213}, "measured": ["Measured at 298 K: a = 7.528 Å, b = 9.693 Å, c = 10.398 Å, α = 92.31°, β = 100.34° and γ = 107.93° (Qiu et al., Acta Crystallographica E, 2006; COD 2209340). The relaxed volume is 8.8% smaller. In the measured cell, the relaxed fractional coordinates put every atom but H within 0.12 Å of its measured place, and every H within 0.28 Å. A measured place of H is often rough, above all where it was found with X-rays, which hardly see H and put it too near the atom that it is bonded to."], "notes_on_the_results": {"notes": ["DFT reaches this structure both by itself and after a learned potential has taken the relaxation's first steps. No distortion of lower symmetry was looked for, except any that an order of spins or orbitals brings, so the crystal may be unstable against one.", "Its volume ends 9% smaller than in the measured structure from which it began. The calculation leaves out thermal and zero-point expansion.", "The strongest bonds, judged by their lengths, form separate C₁₄H₁₃O₂N₃ and H₂O groups, and the shortest contact between those is H–O at 1.74 Å. That joins two of one kind of part, and not parts of different kinds. Between atoms other than H it is O–O at 2.72 Å.", "No moments survive from a start with parallel spins.", "The band gap is indirect, from the zone-boundary point k = (0.5, 0, −0.5) to the zone-boundary point k = (0, 0.5, −0.5). The least direct gap lies at a point near k = (0.07, −0.3, 0.26). Here k is in the reciprocal axes of the conventional cell."]}, "run_times": {"relaxation_and_ground_state": ["The learned potential PET-MAD, first guess at the structure, which DFT may not use (76 atoms): 51 s on 4 vCPUs (Intel Xeon).", "r²SCAN+rVV10 single point, 2 runs (76 atoms, 18 k-points, spin-polarised): 14 to 15 s each on 16 vCPUs (AMD EPYC).", "r²SCAN+rVV10 relaxation, 4 runs (76 atoms): from 14 s (12 k-points, 7 steps) to 36 s (18 k-points, 14 steps) on 16 vCPUs (AMD EPYC), summing to 96 s.", "r²SCAN+rVV10 single point with band energies, 2 runs (76 atoms, 18 k-points): 22 s (bands at 54 k-points) and 25 s (bands at 81 k-points) on 16 vCPUs (AMD EPYC).", "Together these used 49 vCPU-minutes."]}}